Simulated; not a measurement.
{"formula": "Y3Mg4", "space_group": "P6_3/m", "property": "electric field gradients and quadrupole couplings", "method": {"name": "r²SCAN", "program": "dft", "known_error": "In our tests on 74 crystals, none a known magnet or with a U, 83 quadrupole couplings lay typically 10% from the measured ones, but small ones can be far off, and in four salts with nearly degenerate d orbitals Fe's Mössbauer splittings were mostly 1.6 to 3 times too large."}, "notes": ["The gradients are for atoms at rest. Vzz is the tensor's principal value of largest size. A coupling is the size of eQVzz/h, for the isotope's tabulated quadrupole moment Q (Stone, IAEA, INDC(NDS)-0833, 2021). A site's number counts its element's sites in the structure's order.", "The gradients are those of the magnetic state, whose order, uneven filling of the orbitals or slight distortion can give a site a gradient or an asymmetry that the structure's symmetry forbids. Where it makes a site's atoms differ, the largest is given. An NQR line leaves out the hyperfine field of that order, which would split it."], "caution": "Some of these results are doubtful; see the notes after them.", "values": {"sites": {"Y": {"Vzz_1e21_V_per_m2": 3.87, "asymmetry": 0.93}, "Mg1": {"Vzz_1e21_V_per_m2": -0.87, "asymmetry": 0.0, "Vzz_axis": "along c", "isotope": "25Mg", "quadrupole_coupling_size_MHz": 4.16, "highest_NQR_line_MHz": 1.25}, "Mg2": {"Vzz_1e21_V_per_m2": -0.71, "asymmetry": 0.54, "Vzz_axis": "at right angles to c", "isotope": "25Mg", "quadrupole_coupling_size_MHz": 3.44, "highest_NQR_line_MHz": 0.981}}}, "structure": {"cell": {"a": 9.122, "c": 5.313}, "sites": [["Y", "6h", 0.461, 0.0988, 0.25], ["Mg", "2c", "1/3", "2/3", 0.25], ["Mg", "6h", 0.0475, 0.8173, 0.25]], "relaxed_in": "r²SCAN", "starting_structure": "a calculated one from the Open Quantum Materials Database"}, "ground_state": {"method": "r²SCAN", "program": "dft", "energy_above_hull_meV_per_atom": 86, "magnetic_order": "ferromagnetic", "kind_of_order_is_decided_in_this_method": false}, "notes_on_the_results": {"notes": ["At Y, a coarser mesh of k-points may change the gradient by up to a quarter, or by 0.04 × 10²¹ V/m² where it is small.", "Where the asymmetry is near 1, Vzz's sign and axis say little.", "The remaining notes are on the crystal's structure and ground state.", "Another structure of this formula, one from Alexandria in space group I4/mmm, lies 26 meV per atom below the crystal.", "The magnetic order is undecided, since the lowest states are too close to rank with confidence. DFT often gives a metal weak moments that the real one lacks, so this one's may not be real."]}, "run_times": {"this_property": ["r²SCAN single point with electric field gradients, 2 runs (14 atoms, spin-polarised): 40 s (360 k-points) and 1.7 min (588 k-points) on 16 vCPUs."]}}